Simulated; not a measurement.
{"formula": "Sr2MnO4", "space_group": "I4/mmm", "property": "refractive index and optical absorption", "method": {"name": "r²SCAN+U by independent particles, moved to HSE06's gap, without excitons, local fields, phonons or spin–orbit coupling", "program": "dft", "known_error": "We have no test on magnets, and in our tests on 54 other crystals with direct gaps over 1.2 eV, it missed the refractive index measured below the gap by 3% on average."}, "notes": ["In a magnet one shift for all transitions is crude, and those within an ion's own shell, which colour many such crystals, are missing.", "The onsets share the error of HSE06's gap. In our tests on 44 magnetic insulators of 3d metals, HSE06 missed the measured gap, mostly an edge of absorption, by 0.7 eV on average, and was usually too wide.", "The remaining notes are on the crystal's structure and ground state.", "In our tests on oxides, the gap in r²SCAN with a U missed measured ones by 0.5 eV on average, and was about as often too wide as too narrow.", "r²SCAN+U can choose the wrong magnetic order, or give one to a crystal that really has none."], "values": {"refractive_index_at_long_wavelengths": 2.22, "electronic_permittivity": 4.91, "refractive_index_at_589_nm": 2.38, "refractive_index_at_589_nm_by_polarisation": {"across c": 2.4, "along c": 2.33}, "birefringence_at_long_wavelengths": 0.003, "birefringence_at_589_nm": 0.075, "abbe_number": null, "onset_of_direct_absorption_at_1_per_μm_eV": 2.57, "onset_above_band_gap_eV": 0.21, "onset_of_direct_absorption_at_10_per_μm_eV": 3.19, "direct_absorption_at_589_nm_per_μm": 0, "efficiency_of_an_ideal_solar_cell_0.5_μm_thick_by_direct_absorption_percent": 10.5}, "structure": {"cell": {"a": 3.789, "c": 12.494}, "sites": [["Sr", "4e", 0, 0, 0.3557], ["Mn", "2a", 0, 0, 0], ["O", "4c", 0, 0.5, 0], ["O", "4e", 0, 0, 0.1554]], "relaxed_in": "r²SCAN+U (U = 1.7 eV on Mn)", "starting_structure": "a measured one from the Crystallography Open Database"}, "ground_state": {"method": "r²SCAN+U", "program": "dft", "energy_above_hull_meV_per_atom": 0, "magnetic_order": "antiferromagnetic"}, "notes_on_the_results": {"notes": ["Every transition is moved up by 1.14 eV, which makes the least direct gap 2.36 eV, as in HSE06. That is also its band gap.", "The transition across r²SCAN+U's least direct gap is forbidden or nearly so: its Kane energy 2|p|²/m is under 0.01 eV. The first transition at that point whose mean Kane energy is 1 eV or more lies 0.29 eV higher.", "Some polarisation reaches 1 per μm at 2.55 eV, and at 3.04 eV all of them do, a spread of 0.49 eV. By axis, it is first reached at 2.55 eV across c and 3.04 eV along c.", "Up to 9 eV, the mean ε₂, smoothed, has peaks of 4.0 at 3.9 eV, 5.4 at 5.5 eV, 4.8 at 6.6 eV and 3.5 at 8.3 eV.", "The mean index rises by 0.2756 from 656 to 486 nm, for an Abbe number of 5.0, which doesn't count, since the crystal absorbs at or near those wavelengths.", "Sunlight (AM1.5G) offers 8.1 mA/cm² above the band gap of 2.36 eV, of which a film 500 nm thick on a mirror, with no reflection at its front, absorbs 5.6. With only the radiative loss of a perfect absorber with that gap, a film's efficiency would be 10.5%."]}, "run_times": {"this_property": ["HSE06 single point with band energies (14 atoms, 36 k-points, bands at 1 k-point, spin-polarised): 38 s on 16 vCPUs (AMD EPYC).", "r²SCAN+U single point with independent-particle optics, 2 runs (14 atoms, 200 k-points, spin-polarised): 18 s (1 k-point for the optics, 49 empty bands) and 2.7 min (71 empty bands) on 16 vCPUs.", "Together these used 58 vCPU-minutes."]}}